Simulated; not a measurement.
{"formula": "La6YAl", "space_group": "P4/mmm", "property": "plasma frequency and Fermi velocity", "method": {"name": "r²SCAN", "program": "The DFT code and BoltzTraP2 26.3.1", "known_error": "In our tests on 28 metals, its plasma frequencies missed the measured ones by 13% in the median and were mostly too high, most of all in the magnets Fe and FeSn, at 1.7 and 2.6 times the measured."}, "notes": ["BoltzTraP2 interpolated the bands from 195 irreducible k-points. The sums over the Fermi surface are at 300 K, without spin–orbit coupling. The plasma frequency is Drude's, unscreened. All electrons are taken to have one mean free path λ, which isn't calculated. Correlations that make electrons heavier are left out."], "values": {"plasma_frequency_eV": 3.23, "rms_fermi_velocity_1e5_m_per_s": 3.31, "resistivity_times_mean_free_path_1e-16_ohm_m2": 16.6, "lowest_plasma_frequency_eV": 3.23, "highest_plasma_frequency_eV": 3.24, "resistivity_times_mean_free_path_along_best_axis_1e-16_ohm_m2": 16.4, "resistivity_times_mean_free_path_along_worst_axis_1e-16_ohm_m2": 16.7}, "structure": {"cell": {"a": 5.065, "c": 10.508}, "sites": [["La", "1a", 0, 0, 0], ["La", "1b", 0, 0, 0.5], ["La", "4i", 0, 0.5, 0.2635], ["Y", "1c", 0.5, 0.5, 0], ["Al", "1d", 0.5, 0.5, 0.5]], "relaxed_in": "r²SCAN", "starting_structure": "a calculated one from the Alexandria database"}, "ground_state": {"method": "r²SCAN", "program": "dft", "energy_above_hull_meV_per_atom": 59, "magnetic_order": "none"}, "notes_on_the_results": {"notes": ["The plasma frequency is 3.23 eV in the ab plane and 3.24 along c, with a root mean square of 3.23. On their own k-mesh, these sums have 1.23 states per eV and atom at the Fermi level.", "The resistivity times λ is 16.7 × 10⁻¹⁶ Ω m² in the ab plane and 16.4 along c, with a harmonic mean of 16.6."]}, "run_times": {"this_property": ["r²SCAN single point with band energies (8 atoms, 192 k-points, bands at 40 k-points): 20 s on 4 vCPUs (AMD EPYC).", "r²SCAN single point with band energies, 4 runs (8 atoms, 192 k-points): from 8 s (bands at 90 k-points) to 17 s (bands at 320 k-points) on 16 vCPUs (AMD EPYC), summing to 53 s.", "BoltzTraP2, band interpolation and Boltzmann transport, 3 runs (8 atoms, 9 bands): from 4 s (40 irreducible k-points) to 5 s (195 irreducible k-points) on 4 vCPUs (AMD EPYC), summing to 13 s.", "Together these used 16 vCPU-minutes."]}}